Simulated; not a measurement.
{"property": "hyperfine couplings of a paramagnetic defect, as ESR and ENDOR would see them", "host": "zinc-blende GaAs", "formula": "GaAs", "defect": "O on a site of As", "symbol": "O_As", "charge": 0, "spin_S": "1/2", "method": "Every coupling is calculated by DFT, and not measured, in the plane-wave PAW program VASP 6.6.1 (a patched build), with the tensors as in Szász, Hornos, Marsman and Gali (Phys. Rev. B 88, 075202). Each is under its method's name: the screened hybrid HSE06; DD-PBE0, an unscreened hybrid with a share of 1/ε∞ = 0.086 of exact exchange (with ε∞ from r²SCAN in our DFT code); the meta-GGA r²SCAN; or the GGA PBEsol. With less exact exchange a trapped carrier tends to spread further. The cell has 216 sites, on r²SCAN's lattice from our DFT code, with one mean-value k-point, a cutoff of 400 eV and the PAW files As_GW, Ga_GW and O. The starting structure and the spin came from an earlier search over sites, shapes and spins, in r²SCAN and HSE06 in our DFT code. HSE06 relaxed it at that spin, aiming at forces under 0.05 eV/Å. Each method was then made self-consistent at that one structure and spin, from HSE06's orbitals. To show the one k-point's error, which is probably smaller in the hybrids, PBEsol was also run on a 2×2×2 Monkhorst–Pack mesh. The contact term includes VASP's perturbative term for the core's polarisation at O, which VASP finds with a GGA's potential in every method. It leaves out the frozen core's polarisation at As and Ga. No quadrupole coupling is given for Ga, as the field gradient there depends too much on the PAW file or on spin–orbit coupling. The calculation is scalar-relativistic, with no spin–orbit coupling, and so has no g shift and no orbital term. It has no vibrations either. Nuclear spins, moments and abundances are from EasySpin's table, after Stone (IAEA INDC(NDS)-0658 and 0650).", "lab_check": "For nuclei other than transition-metal guests' own, the method passed its check against 73 measured couplings of 45 centres: HSE06's median error in a coupling's size was 7%, with 65 within 30%. DD-PBE0's was 7%, r²SCAN's 10% and PBEsol's 19%. HSE06's median error in 16 measured quadrupole couplings' sizes was 8%, and 58 of 71 centres had the point group of their source's model. Signs weren't checked, and many of the measured values were read from abstracts or from others' tables. Another 8 measured centres have no finished calculation.", "known_error": "In tests in HSE06 on a few centres, the largest coupling of the atom with the most spin changed by up to 7% in a cell twice as large (5 centres, in SiC, AlN, Si₃N₄ and HfO₂), by up to 3% with a higher cutoff and finer grids (9 centres), and by under 1% when relaxed further (10). In the first two of those tests, weaker couplings changed by up to 11% and 6%. All of those were at the Γ point. For five more centres in smaller cells of InGaZnO₄, In₂O₃ and ZnO, three of them at a mean-value point, the higher cutoff and finer grids changed none by over 4%. In narrower gaps the spin reaches further, and the errors are larger: for Se⁺ in Si, in PBEsol, 512 sites on a mesh changed the nearest Si's coupling by about 20%, and a weaker one by over a factor of two. Each PAW file was tested on a few small radicals or free ions, against all-electron X2C in PySCF in the same functional, with the coupling's operator by our own code. Each isotope below has VASP's error in a for the worst test with s-like spin, and for the worst with pure p or d spin, whose a comes from polarisation alone, where there was such a test. Those errors are percentages of the all-electron HSE06 value, and a positive one lies on the side away from zero. With p or d spin, much of r²SCAN's and PBEsol's difference from HSE06 in a is this error in the core's treatment, so b and the atoms' spins compare the functionals more fairly. The field gradients weren't tested in that way. Quadrupole couplings of B, Zn, Ga, Ge and In may be somewhat off. Searching 61 defects again, with three times the random moves, found a lower state at 7 of their 183 stable charges (4%).", "definitions": "Couplings are for H = S·A·I, with the state's whole spin S, and include the sign of the isotope's magnetic moment. The isotropic part a is the contact term. The axial part b is half of the dipolar principal value of largest size, so an axial tensor has a + 2b along its axis and a − b across it. At g = 2, 28.0 MHz splits a line by 1 mT. Vzz is the electric field gradient's principal value of largest size, and η is |Vxx − Vyy|/|Vzz|. In the methods other than HSE06, b and Vzz are from the principal values whose axes lie nearest to HSE06's. An atom's spin is the net spin, in electrons, of all the space that is nearer to it than to any other atom, so a vacancy's is shared among its neighbours. The parts by angular momentum are those within its PAW sphere, which misses much of a diffuse orbital and can take in some of a neighbour's. Places are in Å from the defect's middle. They and the axes are in the Cartesian frame of the primitive cell below. A small v is a vacancy.", "notes": ["In the search this charge was never the lowest, at any Fermi level in the gap, so it would be seen only out of equilibrium, as after light or irradiation."], "structure_in_HSE06": {"in_words": "One O lies 0.60 Å from a 4-fold site of As, with 3 Ga at 2.01 Å.", "atoms_as_element_x_y_z_spin": ["O 0.00 0.00 0.00 0.09", "Ga 0.96 -1.48 0.96 0.03", "Ga 0.95 0.96 -1.49 0.03", "Ga -1.49 0.96 0.95 0.03", "Ga -1.75 -1.74 -1.75 0.39"]}, "spin_on_all_atoms_by_element": {"HSE06": {"As": 0.31, "Ga": 0.6, "O": 0.09}, "DD-PBE0": {"As": 0.34, "Ga": 0.58, "O": 0.08}, "r²SCAN": {"As": 0.32, "Ga": 0.59, "O": 0.09}, "PBEsol": {"As": 0.35, "Ga": 0.56, "O": 0.08}, "PBEsol on the mesh": {"As": 0.35, "Ga": 0.56, "O": 0.09}}, "isotopes": {"¹⁷O": {"I": "5/2", "γ/2π_MHz/T": -5.774, "Q_barn": -0.0256, "natural_abundance_percent": 0.038, "tests_on_radicals": {"with s-like spin": {"all_electron_a_in_HSE06_MHz": -275, "VASP's_error_percent": {"HSE06": 3, "r²SCAN": 15, "PBEsol": 6}}, "with pure p spin": {"all_electron_a_in_HSE06_MHz": -58.8, "VASP's_error_percent": {"HSE06": 5, "r²SCAN": 69, "PBEsol": 19}}, "VASP's_error_in_b_in_HSE06_percent": 2}}, "⁶⁹Ga": {"I": "3/2", "γ/2π_MHz/T": 10.248, "Q_barn": 0.171, "natural_abundance_percent": 60.108, "tests_on_radicals": {"with s-like spin": {"all_electron_a_in_HSE06_MHz": 1783, "VASP's_error_percent": {"HSE06": 1, "r²SCAN": -4, "PBEsol": 1}}, "with pure p spin": {"all_electron_a_in_HSE06_MHz": -310, "VASP's_error_percent": {"HSE06": 6, "r²SCAN": 39, "PBEsol": 2}}, "VASP's_error_in_b_in_HSE06_percent": 3}}, "⁷⁵As": {"I": "3/2", "γ/2π_MHz/T": 7.315, "Q_barn": 0.314, "natural_abundance_percent": 100.0, "tests_on_radicals": {"with s-like spin": {"all_electron_a_in_HSE06_MHz": 1127, "VASP's_error_percent": {"HSE06": 2, "r²SCAN": -3, "PBEsol": 3}}, "with pure p spin": {"all_electron_a_in_HSE06_MHz": -25.0, "VASP's_error_percent": {"HSE06": 43, "r²SCAN": 218, "PBEsol": -30}}, "VASP's_error_in_b_in_HSE06_percent": 1}}}, "about_the_shells": "No symmetry was imposed on the runs. The approximate point group has those of the crystal's operations that keep the nearby atoms within 0.07 Å (0.2 Å in a flexible network, if its bonds match), and the main spins and their couplings within 15%, in HSE06 or on a mesh if one was run. Spins and tensors are averaged over it, since the supercell and its k-point often have less symmetry than the defect. Where they split like nuclei by more than that, the group found is too low. A shell is the nuclei of one element that lie about as far from the defect's middle and whose principal values match within about 5% of the largest, by symmetry or by chance. Its values are their mean, and its place, neighbours and axis are those of one of them. Only the defect's own atoms, those with the most spin and the most strongly coupled are given, and none that lies nearly as close to the defect's image in the next cell. The values are for one frozen structure, whose spin can be gathered on fewer atoms than ESR finds. A real centre that hops or tunnels between like distortions shows their average, and one on another of the host's sites may differ.", "approximate_point_group": "C3v", "shells": [{"nucleus": "¹⁷O", "count": 1, "role": "the defect's own", "place_Å": "0.00 0.00 0.00", "from_the_nearest_atom_with_the_most_spin_Å": 3.03, "neighbours": "3 Ga at 2.01 Å", "spin_on_each_atom": {"HSE06": 0.086, "DD-PBE0": 0.084, "r²SCAN": 0.085, "PBEsol": 0.082, "PBEsol on the mesh": 0.085}, "spin_in_its_sphere_in_HSE06": {"s": 0.015, "p": 0.026}, "isotropic_a_MHz": {"HSE06": -141, "DD-PBE0": -146, "r²SCAN": -138, "PBEsol": -149, "PBEsol on the mesh": -150}, "core's_part_of_a_in_HSE06_MHz": 1.63, "axial_b_MHz": {"HSE06": -5.96, "DD-PBE0": -5.49, "r²SCAN": -6.33, "PBEsol": -4.82, "PBEsol on the mesh": -5.35}, "principal_values_in_HSE06_MHz": [-152, -135, -135], "axis_of_b_in_HSE06": "0.58 0.58 0.58", "quadrupole_coupling_eQVzz/h_MHz": {"HSE06": 7.1, "DD-PBE0": 6.68, "r²SCAN": 6.82, "PBEsol": 6.3, "PBEsol on the mesh": 6.26}, "η_in_HSE06": 0.0}, {"nucleus": "⁶⁹Ga", "count": 1, "role": "the one with the most spin in HSE06", "place_Å": "-1.75 -1.74 -1.75", "neighbours": "3 As at 2.46 Å", "spin_on_each_atom": {"HSE06": 0.387, "DD-PBE0": 0.334, "r²SCAN": 0.374, "PBEsol": 0.29, "PBEsol on the mesh": 0.29}, "spin_in_its_sphere_in_HSE06": {"s": 0.11, "p": 0.187, "d": -0.002}, "isotropic_a_MHz": {"HSE06": 1721, "DD-PBE0": 1441, "r²SCAN": 1667, "PBEsol": 1193, "PBEsol on the mesh": 1182}, "axial_b_MHz": {"HSE06": 75.3, "DD-PBE0": 66.1, "r²SCAN": 75.8, "PBEsol": 57.0, "PBEsol on the mesh": 57.3}, "principal_values_in_HSE06_MHz": [1871, 1645, 1645], "axis_of_b_in_HSE06": "0.58 0.58 0.58"}, {"nucleus": "⁶⁹Ga", "count": 3, "place_Å": "-4.61 -4.61 -1.78", "from_the_nearest_atom_with_the_most_spin_Å": 4.05, "neighbours": "4 As at 2.45 to 2.46 Å", "spin_on_each_atom": {"HSE06": 0.025, "DD-PBE0": 0.024, "r²SCAN": 0.025, "PBEsol": 0.022, "PBEsol on the mesh": 0.022}, "spin_in_its_sphere_in_HSE06": {"s": 0.008, "p": 0.011, "d": 0.003}, "isotropic_a_MHz": {"HSE06": 125, "DD-PBE0": 120, "r²SCAN": 125, "PBEsol": 110, "PBEsol on the mesh": 107}, "axial_b_MHz": {"HSE06": 5.68, "DD-PBE0": 5.15, "r²SCAN": 5.99, "PBEsol": 4.51, "PBEsol on the mesh": 4.5}, "principal_values_in_HSE06_MHz": [136, 120, 118], "axis_of_b_in_HSE06": "0.44 0.44 0.78"}, {"nucleus": "⁷⁵As", "count": 3, "place_Å": "-3.20 -0.37 -3.20", "from_the_nearest_atom_with_the_most_spin_Å": 2.46, "neighbours": "4 Ga at 2.44 to 2.46 Å", "spin_on_each_atom": {"HSE06": 0.053, "DD-PBE0": 0.05, "r²SCAN": 0.052, "PBEsol": 0.045, "PBEsol on the mesh": 0.045}, "spin_in_its_sphere_in_HSE06": {"s": 0.004, "p": 0.02, "d": 0.002}, "isotropic_a_MHz": {"HSE06": 87.7, "DD-PBE0": 72.3, "r²SCAN": 90.5, "PBEsol": 59.2, "PBEsol on the mesh": 55.6}, "axial_b_MHz": {"HSE06": 14.9, "DD-PBE0": 14.0, "r²SCAN": 15.1, "PBEsol": 12.5, "PBEsol on the mesh": 12.7}, "principal_values_in_HSE06_MHz": [118, 75.0, 70.6], "axis_of_b_in_HSE06": "0.63 -0.47 0.63", "quadrupole_coupling_eQVzz/h_MHz": {"HSE06": 17.4, "DD-PBE0": 20.8, "r²SCAN": 18.5, "PBEsol": 23.5, "PBEsol on the mesh": 23.6}, "η_in_HSE06": 0.5}, {"nucleus": "⁷⁵As", "count": 3, "place_Å": "-6.03 -0.34 -6.03", "from_the_nearest_atom_with_the_most_spin_Å": 6.21, "neighbours": "4 Ga at 2.45 to 2.46 Å", "spin_on_each_atom": {"HSE06": 0.017, "DD-PBE0": 0.017, "r²SCAN": 0.018, "PBEsol": 0.017, "PBEsol on the mesh": 0.017}, "spin_in_its_sphere_in_HSE06": {"s": 0.003, "p": 0.008}, "isotropic_a_MHz": {"HSE06": 52.7, "DD-PBE0": 53.1, "r²SCAN": 55.2, "PBEsol": 53.9, "PBEsol on the mesh": 52.6}, "axial_b_MHz": {"HSE06": 5.44, "DD-PBE0": 5.37, "r²SCAN": 5.85, "PBEsol": 5.02, "PBEsol on the mesh": 5.17}, "principal_values_in_HSE06_MHz": [63.6, 47.8, 46.7], "axis_of_b_in_HSE06": "0.59 -0.54 0.59", "quadrupole_coupling_eQVzz/h_MHz": {"PBEsol": -3.4, "PBEsol on the mesh": -1.58}}, {"nucleus": "⁷⁵As", "count": 3, "place_Å": "5.31 -0.33 5.31", "from_the_nearest_atom_with_the_most_spin_Å": 10.08, "neighbours": "4 Ga at 2.45 to 2.46 Å", "spin_on_each_atom": {"HSE06": 0.002, "DD-PBE0": 0.003, "r²SCAN": 0.003, "PBEsol": 0.004, "PBEsol on the mesh": 0.004}, "isotropic_a_MHz": {"PBEsol": 16.4, "PBEsol on the mesh": 13.1}, "axial_b_MHz": {"HSE06": -0.22, "DD-PBE0": -0.3, "r²SCAN": -0.28, "PBEsol": -0.36, "PBEsol on the mesh": -0.53}, "principal_values_in_HSE06_MHz": [8.76, 8.36, 7.9], "quadrupole_coupling_eQVzz/h_MHz": {"PBEsol": -2.59, "PBEsol on the mesh": -2.01}, "η_in_HSE06": 0.93}, {"nucleus": "⁷⁵As", "count": 6, "place_Å": "-5.98 -0.33 5.28", "from_the_nearest_atom_with_the_most_spin_Å": 8.33, "neighbours": "4 Ga at 2.45 to 2.48 Å", "spin_on_each_atom": {"HSE06": 0.002, "DD-PBE0": 0.003, "r²SCAN": 0.003, "PBEsol": 0.004, "PBEsol on the mesh": 0.003}, "isotropic_a_MHz": {"HSE06": 6.99, "DD-PBE0": 9.59, "r²SCAN": 7.89, "PBEsol": 12.6, "PBEsol on the mesh": 15.1}, "axial_b_MHz": {"HSE06": 0.67, "DD-PBE0": 0.85, "r²SCAN": 0.77, "PBEsol": 0.98, "PBEsol on the mesh": 0.81}, "principal_values_in_HSE06_MHz": [8.32, 6.36, 6.27], "axis_of_b_in_HSE06": "-0.59 -0.27 0.76", "quadrupole_coupling_eQVzz/h_MHz": {"DD-PBE0": 12.3, "r²SCAN": 12.7, "PBEsol": 12.3, "PBEsol on the mesh": 11.4}, "η_in_HSE06": 0.23}, {"nucleus": "⁷⁵As", "count": 6, "place_Å": "2.39 -0.34 -3.08", "from_the_nearest_atom_with_the_most_spin_Å": 4.57, "neighbours": "4 Ga at 2.45 to 2.51 Å", "spin_on_each_atom": {"HSE06": 0.007, "DD-PBE0": 0.008, "r²SCAN": 0.007, "PBEsol": 0.009, "PBEsol on the mesh": 0.009}, "spin_in_its_sphere_in_HSE06": {"p": 0.002}, "isotropic_a_MHz": {"HSE06": 3.59, "DD-PBE0": 4.82, "r²SCAN": 3.46, "PBEsol": 5.67, "PBEsol on the mesh": 6.24}, "axial_b_MHz": {"HSE06": 2.04, "DD-PBE0": 2.32, "r²SCAN": 2.1, "PBEsol": 2.48, "PBEsol on the mesh": 2.28}, "principal_values_in_HSE06_MHz": [7.67, 1.68, 1.42], "axis_of_b_in_HSE06": "-0.55 0.47 0.69", "quadrupole_coupling_eQVzz/h_MHz": {"HSE06": 31.5, "DD-PBE0": 31.1, "r²SCAN": 32.2, "PBEsol": 30.3, "PBEsol on the mesh": 29.4}, "η_in_HSE06": 0.23}], "agreement_between_methods": {"about": "Each is against HSE06. The overlap is 1 − Σ|s − s′|/Σ(|s| + |s′|) over all atoms, and is 1 where their spins are the same. The counts and the mean are over the shells above that have a principal value of 5 MHz or more in HSE06, and the mean is of the changes' sizes, in the principal value whose axis lies nearest to that of HSE06's largest.", "DD-PBE0": {"overlap_of_the_atoms'_spins": 0.93, "shells_with_the_same_sign_of_a": "8 of 8", "same_strongest_shell": true, "mean_change_in_the_largest_principal_value_percent": 18}, "r²SCAN": {"overlap_of_the_atoms'_spins": 0.98, "shells_with_the_same_sign_of_a": "8 of 8", "same_strongest_shell": true, "mean_change_in_the_largest_principal_value_percent": 6}, "PBEsol": {"overlap_of_the_atoms'_spins": 0.87, "shells_with_the_same_sign_of_a": "8 of 8", "same_strongest_shell": true, "mean_change_in_the_largest_principal_value_percent": 36}}, "host_crystal": {"space_group": "F-43m", "primitive_cell_Å": ["2.8340 -2.8341 0.0000", "-2.8340 0.0000 -2.8340", "2.8340 2.8341 0.0000"], "supercell_matrix": [[3, 6, 3], [3, 0, 3], [3, 0, -3]], "nearest_image_Å": 17}, "run_times": ["a rough start in PBEsol or PBEsol+U, an HSE06 relaxation, and the couplings in HSE06 and then in the three other methods, and in PBEsol on a mesh, in VASP (216 atoms): 10,824 s on 32 vCPUs (AMD EPYC)."]}